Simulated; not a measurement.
{"formula": "BaPd2SnSe4", "space_group": "I-42m", "property": "orbital make-up of the electronic states", "method": {"name": "r²SCAN+rVV10, with Löwdin's projections of the states", "program": "our DFT code", "known_error": "In our tests on 61 crystals, our DFT code and VASP agreed within 0.05 eV on a centre and 1 point on a share nine times in ten, but another choice of orbitals often changes a share by 10 to 60% of itself, and typically moves a centre by 0.1 eV, or by 0.3 for an early metal's d and 0.7 for a metal's p."}, "notes": ["Our DFT code projects the states on free atoms' orbitals, made orthogonal by Löwdin's method, and our own script averages over energy, so counts and shares are approximate.", "A shell's centre is the mean energy of the middle 80% of its filled states, over all its element's atoms, and its marks are the means around their 10% and 90% points. Its count includes its share of the bonds, so a formally empty shell has one too.", "Energies are from the Fermi level, and states are counted down to −12 eV, or −17 for Ba 5p, Sn 5s, Sn 5p and Se 4p. A shell may have gaps between its marks, so its centre is a mean and needn't be a level. Weight in a distant band can pull a mark far out, and the centre too.", "Densities of states are of both spins, and are converged to about 5%, except beside narrow peaks and in dips. Those at the Fermi level are averaged over about 0.1 eV, so beside a steep edge they take in its tail.", "The rest of the states lies in shells that aren't named, such as most elements' outer s, or in no orbital, as between the atoms. Most metals' empty p shells aren't projected on, so their neighbours' counts and shares take in part of that weight.", "The empty d shell of Ba is projected on for the shares, and not for the counts.", "The d shell of Ba is wide enough to take in part of the neighbours' states, so its weight at the Fermi level can be too high.", "These states are calculated without spin–orbit coupling, which would split Ba 5p, Se 4p and Sn 5p."], "values": {"filled_shells": {"Ba 5p": {"electrons_per_atom": 6.0, "centre_eV": -13.1, "lower_mark_eV": -14.2, "upper_mark_eV": -12.5}, "Pd 4d": {"electrons_per_atom": 9.2, "centre_eV": -2.34, "lower_mark_eV": -4.5, "upper_mark_eV": -1.1}, "Sn 5s": {"electrons_per_atom": 1.4, "centre_eV": -8.16, "lower_mark_eV": -14.1, "upper_mark_eV": -2.9}, "Sn 5p": {"electrons_per_atom": 2.0, "centre_eV": null, "lower_mark_eV": null, "upper_mark_eV": -1.9}, "Se 4p": {"electrons_per_atom": 4.7, "centre_eV": -3.6, "lower_mark_eV": -5.9, "upper_mark_eV": -1.2}}, "states_at_the_fermi_level_per_eV_per_atom": 0.19, "mean_states_per_eV_per_atom_in_ranges_from_the_fermi_level": {"−1.5 to 0 eV": 0.6, "−0.3 to 0 eV": 0.35, "0 to 0.3 eV": 0.16, "0 to 1.5 eV": 0.33}, "shares_at_the_fermi_level_percent": {"Pd 4d": 40, "Se 4p": 39, "Sn 5p": 4, "Sn 5s": 4, "Ba 5d": 1, "the rest": 12}, "states_at_the_fermi_level_per_eV_per_atom_of_its_element": {"Ba 5d": 0.019, "Pd 4d": 0.3, "Sn 5s": 0.057, "Sn 5p": 0.061, "Se 4p": 0.15}}, "structure": {"cell": {"a": 6.985, "c": 8.361}, "sites": [["Ba", "2a", 0, 0, 0], ["Pd", "4d", 0, 0.5, 0.25], ["Sn", "2b", 0, 0, 0.5], ["Se", "8i", 0.2075, 0.2075, 0.3093]], "relaxed_in": "r²SCAN+rVV10", "starting_structure": "a calculated one from the Alexandria database"}, "ground_state": {"method": "r²SCAN+rVV10", "program": "our DFT code", "energy_above_hull_meV_per_atom": 113, "magnetic_order": "none"}, "notes_on_the_results": {"notes": ["Part of Sn 5p lies far down, among the s bands, which pull its lower mark down to −14.0 eV, and can pull its centre too, which comes out at −5.78 eV, so neither is given as a value.", "Within 1.5 eV of the Fermi level the density of states, per eV and atom and averaged over about 0.1 eV, is highest (1.60) at the lower end of that range. Within 1.5 eV of the Fermi level it is lowest (0.13) at −0.75 eV."]}, "run_times": {"this_property": ["Our DFT code, r²SCAN+rVV10 single point with density of states, 2 runs (8 atoms, 7×7×7 k-mesh, 13×13×13 k-mesh for the density of states): 45 to 48 s each on 16 vCPUs (Intel Xeon).", "Of these, the runs added for the analysis of the shells (methods run: r²SCAN+rVV10) used 13 vCPU-minutes.", "Of these, the runs added for the analysis of the Fermi level (methods run: r²SCAN+rVV10) used 12 vCPU-minutes.", "A calculation may also rest on runs that weren't added for it."]}}